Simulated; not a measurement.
{"formula": "Sr2CaBiP", "space_group": "P4/mmm", "property": "refractive index and optical absorption", "method": {"name": "r²SCAN+rVV10 by independent particles, moved to HSE06's gap, without excitons, local fields, phonons or spin–orbit coupling", "program": "dft", "known_error": "In our test on PbTe, whose gap spin–orbit coupling nearly closes, this method falsely made it a solar cell of 28% efficiency."}, "notes": ["If p, d or f levels of Bi form a band edge, spin–orbit coupling mixes them, which can shrink the spread between polarisations.", "The remaining notes are on the crystal's structure and ground state.", "Without spin–orbit coupling, the gap in r²SCAN+rVV10 of a compound of Pb, Bi or Po can be far wider than the real one, as it is in PbTe and Bi₂Te₃.", "With spin–orbit coupling a gap in r²SCAN+rVV10 is usually too narrow, so it needn't be nearer the real one than the gap without."], "caution": "Some of these results are doubtful; see the notes after them.", "values": {"refractive_index_at_long_wavelengths": 3.48, "electronic_permittivity": 12.1, "refractive_index_at_589_nm": 3.57, "refractive_index_at_589_nm_by_polarisation": {"across c": 3.62, "along c": 3.47}, "birefringence_at_long_wavelengths": 0.284, "birefringence_at_589_nm": 0.149, "abbe_number": null, "onset_of_direct_absorption_at_1_per_μm_eV": 0.45, "onset_above_band_gap_eV": 0.15, "onset_of_direct_absorption_at_10_per_μm_eV": 1.38, "direct_absorption_at_589_nm_per_μm": 27, "efficiency_of_an_ideal_solar_cell_0.5_μm_thick_by_direct_absorption_percent": 5.1}, "structure": {"cell": {"a": 5.731, "c": 5.4}, "sites": [["Sr", "2e", 0, 0.5, 0.5], ["Ca", "1a", 0, 0, 0], ["Bi", "1c", 0.5, 0.5, 0], ["P", "1b", 0, 0, 0.5]], "relaxed_in": "r²SCAN+rVV10", "starting_structure": "a calculated one from the Alexandria database"}, "ground_state": {"method": "r²SCAN+rVV10", "program": "dft", "energy_above_hull_meV_per_atom": 119, "magnetic_order": "none"}, "notes_on_the_results": {"notes": ["Spin–orbit coupling takes much of HSE06's gap, so this spectrum, which lacks it, may be far from the real one.", "Every transition is moved up by 0.01 eV, which makes the least direct gap 0.31 eV, as in HSE06. That is also its band gap.", "The transition across r²SCAN+rVV10's least direct gap, at Γ, is allowed: its Kane energy 2|p|²/m is 1.02 eV, as a mean over polarisations (0.00 across c and 3.0 along c). Another strong transition lies only 0.04 eV higher, and isn't counted.", "Some polarisation reaches 1 per μm at 0.42 eV, and at 0.94 eV all of them do, a spread of 0.52 eV. By axis, it is first reached at 0.42 eV across c and 0.94 eV along c.", "Up to 7 eV, the mean ε₂, smoothed by 0.1 eV, has peaks of 15 at 3.2 eV and 10 at 3.9 eV.", "Light of 589 nm lies above the direct gap, so the index there is the real part of a complex one, which we haven't tested and which can change fast with the wavelength. The mean index doesn't rise from 656 nm to 486, where it is 3.59 and 3.56, so it has no Abbe number.", "Sunlight (AM1.5G) offers 68.8 mA/cm² above the band gap of 0.31 eV, of which a film 500 nm thick on a mirror, with no reflection at its front, absorbs 65.1. With only the radiative loss of a perfect absorber with that gap, a film's efficiency would be 5.1%.", "Spin–orbit coupling, which is left out, leaves little or no band gap, and may move the onsets too. A solar cell's efficiency could be far from this one.", "The onsets share the error of HSE06's gap. In our tests on 27 semiconductors to which it gave under 1 eV, HSE06 missed the measured gap by 0.2 eV on average."]}, "run_times": {"this_property": ["HSE06 single point (5 atoms, 5×5×5 k-mesh): 12 s on 16 vCPUs (AMD EPYC).", "r²SCAN+rVV10 single point with independent-particle optics (5 atoms, 180 k-points, 45-point k-mesh for the optics, 71 bands, k·p interpolation between the k-points): 29 s on 4 vCPUs (AMD EPYC).", "r²SCAN+rVV10 single point with independent-particle optics (5 atoms, 180 k-points, 1 k-point for the optics, 23 empty bands): 12 s on 4 vCPUs (AMD EPYC).", "Together these used 5.9 vCPU-minutes."]}}